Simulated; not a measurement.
{"formula": "Ba3(AsO4)2", "space_group": "R-3m", "property": "band gap", "method": {"name": "HSE06, without phonons or spin–orbit coupling, but for the values that name the coupling", "program": "dft"}, "notes": ["Coordinates of k are in the reciprocal axes of the conventional cell."], "values": {"band_gap_eV": 6.28, "gap_type": "indirect", "valence_top_at": "zone-boundary point k = (0, 0, 1.5)", "conduction_bottom_at": "Γ", "least_direct_gap_eV": 6.49, "least_direct_gap_at": "Γ", "band_gap_with_spin_orbit_eV": 6.27}, "structure": {"cell": {"a": 5.783, "c": 21.293}, "sites": [["Ba", "3a", 0, 0, 0], ["Ba", "6c", 0, 0, 0.2061], ["As", "6c", 0, 0, 0.4071], ["O", "6c", 0, 0, 0.3279], ["O", "18h", 0.1595, 0.8405, 0.5659]], "relaxed_in": "r²SCAN", "starting_structure": "a measured one from the Crystallography Open Database"}, "ground_state": {"method": "r²SCAN", "program": "dft", "energy_above_hull_meV_per_atom": 0, "band_gap_eV": 5.17, "magnetic_order": "none"}, "notes_on_the_results": {"notes": ["The gap with spin–orbit coupling is HSE06's, less the 0.01 eV that the coupling takes from the gap in r²SCAN on this structure."], "on_the_method": {"known_error": "In our tests on 19 crystals other than halides to which it gave over 6 eV, HSE06 missed the measured gap, mostly an edge of absorption, by 0.65 eV on average, and was usually too narrow."}}, "run_times": {"this_property": ["HSE06 single point with band energies (13 atoms, 25 k-points, bands at 1 k-point): 13 s on 16 vCPUs (AMD EPYC).", "r²SCAN+SOC single point with band energies (13 atoms, 4×4×4 k-mesh, with a search for the band edges): 34 s on 16 vCPUs (AMD EPYC).", "Together these used 13 vCPU-minutes.", "Of these, the runs added for a study of the band edges with spin–orbit coupling used 9.1 vCPU-minutes."]}}